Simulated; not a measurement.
{"formula": "NiCo2Nb4Se12", "space_group": "C2/m", "property": "relaxed structure and formation energy", "method": {"name": "r²SCAN+rVV10", "program": "dft", "known_error": "On layered crystals in our tests, it missed measured formation enthalpies by 0.08 eV per atom and volumes by 1.9% on average. Its competing phases and elements may have used any of our builds. Put on one zero, their energies agreed within 0.13 meV per atom in nine of ten, but about one magnetic run in fifty ended in another state."}, "notes": ["The hull is built from a list of measured and predicted phases of these elements, in the same method. Most of those were relaxed by a learned potential and then loosely by DFT, which in a few left the potential's cell as it was.", "In our tests the cohesive energies of 22 transition metals missed by 0.4 eV per atom on average, and a compound carries its elements' errors in proportion.", "The states at the Fermi level are averaged over about 0.1 eV.", "A label such as Nb1 counts that element's sites, in the structure's order.", "Our list of phases has no other structure of this formula, so none was compared."], "values": {"formation_energy_eV_per_atom": -0.783, "energy_above_hull_meV_per_atom": 3, "cohesive_energy_eV_per_atom": 4.7, "band_gap_eV": 0.0, "states_at_fermi_level_per_eV_per_atom": 0.16, "unenhanced_sommerfeld_coefficient_mJ_per_K2_per_mol_of_atoms": 0.38, "density_g_per_cm3": 6.22, "volume_Å3_per_atom": 21.03, "magnetic_order": "none", "dimensions_of_bonding": 2, "is_polar": false, "nearest_neighbours_Å": {"Ni–Se": 2.31, "Co–Se": 2.34, "Nb–Se": 2.52}, "neighbours": {"Ni": "4 Se (2 at 2.31 and 2 at 2.32 Å) [NiSe₄ square]", "Co": "5 Se (1 at 2.34, 2 at 2.37 and 2 at 2.40 Å) and 4 Nb (2 at 2.88 and 2 at 3.01 Å) [distorted CoSe₅ square pyramid]", "Nb1": "6 Se (3 at 2.54, 2 at 2.61 and 1 at 2.71 Å), 2 Co at 2.88 Å and 2 Nb at 3.41 Å [NbSe₆ octahedron, angles 82 to 103°]", "Nb2": "6 Se at 2.52 to 2.62 Å, 2 Co at 3.01 Å, 2 Ni at 3.18 Å and 2 Nb at 3.41 Å [NbSe₆ trigonal prism]", "Se1 and Se3": "1 Ni at 2.31 to 2.32 Å and 2 Nb at 2.59 to 2.60 Å", "Se2": "3 Nb (2 at 2.61 and 1 at 2.71 Å)", "Se4": "2 Co at 2.37 Å and 1 Nb at 2.52 Å", "Se5": "1 Co at 2.34 Å and 2 Nb at 2.54 Å", "Se6": "2 Co at 2.40 Å and 2 Nb at 2.54 and 2.62 Å"}, "shortest_distances_of_other_pairs_Å": {"Ni–Ni": 3.41, "Co–Co": 3.41}, "lowest_mixture_of_other_formulas": [{"formula": "CoNb4Se8", "space_group": "P6_3/mmc", "share_of_atoms": 0.456, "formation_energy_eV_per_atom": -0.971, "structure_is_from": "the Materials Project"}, {"formula": "Nb2Ni3Se8", "space_group": "Pbam", "share_of_atoms": 0.228, "formation_energy_eV_per_atom": -0.701, "structure_is_by_analogy": true}, {"formula": "CoSe2", "space_group": "Pnnm", "share_of_atoms": 0.21, "formation_energy_eV_per_atom": -0.363, "structure_is_from": "the Materials Project"}, {"formula": "NbSe2", "space_group": "P6_3/mmc", "share_of_atoms": 0.105, "formation_energy_eV_per_atom": -1.009, "structure_is_from": "the Materials Project"}], "energy_above_that_mixture_meV_per_atom": 3}, "structure": {"cell": {"a": 13.03, "b": 3.408, "c": 19.031, "beta": 108.98}, "sites": [["Ni", "2a", 0, 0, 0], ["Co", "4i", 0.2254, 0, 0.2794], ["Nb", "4i", 0.2598, 0, 0.5957], ["Nb", "4i", 0.3833, 0, 0.8545], ["Se", "4i", 0.0418, 0, 0.891], ["Se", "4i", 0.1272, 0, 0.4526], ["Se", "4i", 0.1841, 0, 0.0673], ["Se", "4i", 0.1901, 0, 0.7686], ["Se", "4i", 0.3757, 0, 0.3884], ["Se", "4i", 0.4053, 0, 0.7223]], "relaxed_in": "r²SCAN+rVV10", "before_relaxation": {"source": "a calculated one from the Open Quantum Materials Database", "space_group": "C2/m", "cell": {"a": 13.527, "b": 3.417, "c": 19.181, "beta": 109.69}, "sites": [["Ni", "2a", 0, 0, 0], ["Co", "4i", 0.2263, 0, 0.2805], ["Nb", "4i", 0.2575, 0, 0.5938], ["Nb", "4i", 0.3829, 0, 0.8542], ["Se", "4i", 0.0382, 0, 0.8899], ["Se", "4i", 0.1287, 0, 0.4509], ["Se", "4i", 0.181, 0, 0.0669], ["Se", "4i", 0.1929, 0, 0.7679], ["Se", "4i", 0.3751, 0, 0.3895], ["Se", "4i", 0.4012, 0, 0.7218]]}}, "notes_on_the_results": {"notes": ["DFT reaches this structure both by itself and after a learned potential has taken the relaxation's first steps. No distortion of lower symmetry was looked for, except any that an order of spins or orbitals brings, so the crystal may be unstable against one.", "Through its 4 Se, Ni shares edges with 4 Nb. Through its 5 Se, Co shares edges with 2 Co and 4 Nb. Through its 6 Se, Nb1 shares edges with 2 Co and 4 Nb, and a corner with 1 Nb (Nb–Se–Nb 129°). Through its 6 Se, Nb2 shares edges with 2 Ni, 2 Co and 2 Nb, and a corner with 1 Nb (Nb–Se–Nb 129°).", "The strongest bonds, judged by their lengths, form layers, and the shortest contact between those is Se–Se at 3.48 Å.", "The formation energy is relative to ferromagnetic fcc Ni, ferromagnetic fcc Co (lower in r²SCAN+rVV10 than its usual form), bcc Nb and trigonal Se.", "No lower state came from starting with parallel or opposed spins."]}, "run_times": {"relaxation_and_ground_state": ["The learned potential PET-OMat, first guess at the structure, which DFT may not use (19 atoms): 10 s on 4 vCPUs (Intel Xeon).", "r²SCAN+rVV10 single point, 23 runs: from 10 s (19 atoms, 108 k-points, light settings) to 85 s (38 atoms, 48 k-points, spin-polarised, light settings) on 16 vCPUs (AMD EPYC), summing to 15 min.", "r²SCAN+rVV10 relaxation, 5 runs (19 atoms): from 17 s (45 k-points, 7 steps) to 94 s (96 k-points, spin-polarised, 10 steps) on 16 vCPUs (AMD EPYC), summing to 4.5 min.", "r²SCAN+rVV10 single point with band energies (19 atoms, 144 k-points, bands at 177 k-points): 38 s on 16 vCPUs (AMD EPYC).", "Together these used 5.5 vCPU-hours."]}}